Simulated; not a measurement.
{"formula": "NaBi2Cl7", "space_group": "P-1", "property": "band gap", "method": {"name": "HSE06, without phonons or spin–orbit coupling, but for the values that name the coupling", "program": "dft", "known_error": "In our tests on 56 compounds of Tl, Pb or Bi, HSE06 without spin–orbit coupling missed the measured gap by 0.5 eV on average, and was usually too wide."}, "notes": ["The change that spin–orbit coupling makes to the gap is from HSE06 made self-consistent with it.", "In our tests on 16 gaps under 4 eV, HSE06 with the coupling was 0.2 eV narrower than measured on average, and it can be 1 eV narrower in an ionic crystal.", "Coordinates of k are in the reciprocal axes of the conventional cell."], "values": {"band_gap_eV": 4.28, "gap_type": "indirect", "valence_top_at": "zone-boundary point k = (0, 0.5, 0.5)", "conduction_bottom_at": "zone-boundary point k = (0.5, 0, 0)", "least_direct_gap_eV": 4.51, "least_direct_gap_at": "zone-boundary point k = (0.5, 0, 0)", "band_gap_with_spin_orbit_eV": 3.47, "least_direct_gap_with_spin_orbit_eV": 3.66}, "structure": {"cell": {"a": 6.864, "b": 8.478, "c": 10.557, "alpha": 75.06, "beta": 72.52, "gamma": 73.3}, "sites": [["Na", "2i", 0.0751, 0.1409, 0.1037], ["Bi", "2i", 0.3181, 0.6261, 0.1624], ["Bi", "2i", 0.4178, 0.2489, 0.5388], ["Cl", "2i", 0.0899, 0.2585, 0.7971], ["Cl", "2i", 0.1627, 0.3496, 0.3789], ["Cl", "2i", 0.2607, 0.4395, 0.0064], ["Cl", "2i", 0.28, 0.9517, 0.6131], ["Cl", "2i", 0.2999, 0.8706, 0.9571], ["Cl", "2i", 0.2991, 0.8783, 0.287], ["Cl", "2i", 0.3632, 0.5435, 0.6534]], "relaxed_in": "r²SCAN+rVV10", "starting_structure": "a calculated one from the Open Quantum Materials Database"}, "ground_state": {"method": "r²SCAN+rVV10", "program": "dft", "energy_above_hull_meV_per_atom": 26, "band_gap_eV": 3.71, "band_gap_with_spin_orbit_eV": 2.91, "magnetic_order": "none"}, "run_times": {"this_property": ["HSE06 single point with band energies (20 atoms, 12 k-points, bands at 6 k-points): 35 s on 16 vCPUs (Intel Xeon).", "HSE06 single point (20 atoms, 8 k-points): 19 s on 16 vCPUs (Intel Xeon).", "HSE06+SOC single point (20 atoms, 8 k-points): 94 s on 16 vCPUs (Intel Xeon).", "Together these used 39 vCPU-minutes."]}}